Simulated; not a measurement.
{"formula": "Cs3NaU3S8", "space_group": "R-3m", "property": "refractive index and optical absorption", "method": {"name": "r²SCAN+rVV10 by independent particles, moved to HSE06's gap, without excitons, local fields, phonons or spin–orbit coupling", "program": "dft", "known_error": "We have no test on magnets, and in our tests on 54 other crystals with direct gaps over 1.2 eV, it missed the refractive index measured below the gap by 3% on average."}, "notes": ["Spin–orbit coupling, which is left out, splits a partly filled f shell, and may change the gap and this spectrum markedly.", "The onsets share the error of HSE06's gap. We have no test on such magnets, and in our tests on four magnetic dioxides of actinides HSE06 missed the measured gap by 0.3 eV on average.", "Coordinates of k are in the reciprocal axes of the conventional cell.", "The remaining notes are on the crystal's structure and ground state.", "A partly filled 5f shell has several states in r²SCAN, and a calculation can end in one that is up to 0.1 eV per atom above the lowest, with another gap and another ranking of the magnetic orders.", "The ground state's moments on uranium are the spins alone, without the orbital moments that spin–orbit coupling brings. The real moments on uranium, and their order, may be quite different, or they may vanish.", "r²SCAN puts the filled 5f levels of uranium too high and the empty ones too low, so the real gap may be much wider than r²SCAN's.", "With spin–orbit coupling a gap in r²SCAN+rVV10 is usually too narrow, so it needn't be nearer the real one than the gap without.", "r²SCAN+rVV10 can choose the wrong magnetic order, or give one to a crystal that really has none."], "caution": "Some of these results are doubtful; see the notes after them.", "structure": {"cell": {"a": 8.157, "c": 23.989}, "sites": [["Cs", "9d", 0.5, 0, 0.5], ["Na", "3a", 0, 0, 0], ["U", "9e", 0.5, 0, 0], ["S", "6c", 0, 0, 0.2722], ["S", "18h", 0.1554, 0.8446, 0.6068]], "relaxed_in": "r²SCAN+rVV10", "starting_structure": "a calculated one from the Alexandria database"}, "values": {"refractive_index_at_long_wavelengths": 2.24, "electronic_permittivity": 5.04, "refractive_index_at_589_nm": 2.6, "refractive_index_at_589_nm_by_polarisation": {"across c": 2.84, "along c": 2.06}, "birefringence_at_long_wavelengths": 0.352, "birefringence_at_589_nm": 0.771, "abbe_number": null, "onset_of_direct_absorption_at_1_per_μm_eV": 2.39, "onset_above_band_gap_eV": 0.02, "onset_of_direct_absorption_at_10_per_μm_eV": 2.45, "direct_absorption_at_589_nm_per_μm": 0, "efficiency_of_an_ideal_solar_cell_0.5_μm_thick_by_direct_absorption_percent": 14.6}, "ground_state": {"method": "r²SCAN+rVV10", "program": "dft", "energy_above_hull_meV_per_atom": 19, "magnetic_order": "ferromagnetic", "kind_of_order_is_decided_in_this_method": false}, "notes_on_the_results": {"notes": ["Every transition is moved up by 1.79 eV, which makes the least direct gap 2.37 eV, as in HSE06. That is also its band gap.", "The transition across r²SCAN+rVV10's least direct gap, at a point near k = (0.34, 0.34, 0), is forbidden or nearly so: its Kane energy 2|p|²/m is under 0.01 eV. The first transition at that point whose mean Kane energy is 1 eV or more lies 2.99 eV higher. But absorption is strong just above that gap, so the transition across the least direct gap doesn't describe the edge.", "Some polarisation reaches 1 per μm at 2.38 eV, and at 2.98 eV all of them do, a spread of 0.60 eV. By axis, it is first reached at 2.38 eV across c and 2.98 eV along c.", "Up to 9 eV, the mean ε₂, smoothed by 0.1 eV, has peaks of 8.1 at 2.6 eV, 1.4 at 4.3 eV and 5.3 at 5.5 eV.", "The mean index rises by 1.2460 from 656 to 486 nm, for an Abbe number of 1.3, which doesn't count, since the crystal absorbs at or near those wavelengths.", "Sunlight (AM1.5G) offers 8.0 mA/cm² above the band gap of 2.37 eV, of which a film 500 nm thick on a mirror, with no reflection at its front, absorbs 7.7. With only the radiative loss of a perfect absorber with that gap, a film's efficiency would be 14.6%. That is as uncertain as the absorption near the edge.", "The shift exceeds the gap that it corrects, so the strength of the absorption near the edge is uncertain. Where that absorption is strong, the index is uncertain too, even at long wavelengths. In a magnet one shift for all transitions is crude, and those within an ion's own shell, which colour many such crystals, are missing. With uranium, spin–orbit coupling could lower the edge by anything from almost nothing to about 1.2 eV, and no value from this spectrum is corrected for that. If p, d or f levels of uranium form a band edge, spin–orbit coupling mixes them, which can brighten a weak or forbidden transition, though not one that parity forbids, and can shrink the spread between polarisations. r²SCAN+rVV10 misplaces the f levels of uranium, so the transitions from or to them are unreliable.", "The remaining notes are on the crystal's structure and ground state.", "The magnetic order is undecided, since the lowest states are too close to rank with confidence."]}, "run_times": {"this_property": ["HSE06 single point with band energies, 2 runs (15 atoms, 16 k-points, bands at 3 k-points, spin-polarised): 4.2 to 5.2 min each on 16 vCPUs (Intel Xeon).", "PBEsol+U single point, 2 runs (15 atoms, 9 k-points, spin-polarised): 17 to 87 s each on 4 vCPUs (Intel Xeon).", "PBEsol+U search for the lowest filling of the orbitals (15 atoms, 9 k-points, spin-polarised, light settings): 3.3 min on 4 vCPUs (Intel Xeon).", "r²SCAN+rVV10 single point with independent-particle optics, 2 runs (15 atoms, 98 k-points, spin-polarised): 66 s (1 k-point for the optics, 61 empty bands) and 9.6 min (117 empty bands, k·p interpolation between the k-points) on 16 vCPUs (Intel Xeon).", "Together these used 5.7 vCPU-hours."]}}